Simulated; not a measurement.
{"formula": "RbMgAuSe2", "space_group": "Cmme", "property": "orbital make-up of the electronic states", "method": {"name": "r²SCAN+rVV10, with Löwdin's projections of the states", "program": "our DFT code", "known_error": "In our tests on 61 crystals, our DFT code and VASP agreed within 0.05 eV on a centre and 1 point on a share nine times in ten, but another choice of orbitals often changes a share by 10 to 60% of itself, and typically moves a centre by 0.1 eV, or by 0.3 for an early metal's d and 0.7 for a metal's p."}, "notes": ["Our DFT code projects the states on free atoms' orbitals, made orthogonal by Löwdin's method, and our own script averages over energy, so counts and shares are approximate.", "A shell's centre is the mean energy of the middle 80% of its filled states, over all its element's atoms, and its marks are the means around their 10% and 90% points. Its count includes its share of the bonds, so a formally empty shell has one too.", "Energies are from the valence-band top, and states are counted down to −12 eV, or −17 for Rb 4p and Se 4p. A shell may have gaps between its marks, so its centre is a mean and needn't be a level. Weight in a distant band can pull a mark far out, and the centre too.", "The shares of the highest filled and the lowest empty state are means over any states that are degenerate with them. Those within 0.3 eV can differ, since a flatter band nearby can outweigh that state.", "These states are calculated without spin–orbit coupling, which would split Au 5d, Rb 4p and Se 4p.", "The remaining notes are on the crystal's structure and ground state.", "The gap in r²SCAN+rVV10 is typically 20 to 30% too narrow, by our tests.", "With spin–orbit coupling a gap in r²SCAN+rVV10 is usually too narrow, so it needn't be nearer the real one than the gap without."], "caution": "Some of these results are doubtful; see the notes after them.", "values": {"filled_shells": {"Rb 4p": {"electrons_per_atom": 6.0, "centre_eV": -10.93, "lower_mark_eV": -11.0, "upper_mark_eV": -10.8}, "Au 5d": {"electrons_per_atom": 9.6, "centre_eV": -3.03, "lower_mark_eV": -4.4, "upper_mark_eV": -1.2}, "Se 4p": {"electrons_per_atom": 5.1, "centre_eV": -2.09, "lower_mark_eV": -4.4, "upper_mark_eV": -0.6}}, "shares_within_0.3_eV_of_the_valence_band_top_percent": {"Se 4p": 48, "Au 5d": 37, "the rest": 16}, "shares_within_0.3_eV_of_the_conduction_band_bottom_percent": {"Se 4p": 8, "Au 5d": 2, "the rest": 89}, "shares_of_the_highest_filled_state_percent": {"Au 5d": 49, "Se 4p": 26, "the rest": 26}, "shares_of_the_lowest_empty_state_percent": {"Se 4p": 9, "Au 5d": 5, "the rest": 86}}, "structure": {"cell": {"a": 6.44, "b": 14.193, "c": 6.039}, "sites": [["Rb", "4g", 0, 0.25, 0.2835], ["Mg", "4a", 0.25, 0, 0], ["Au", "4d", 0, 0, 0.5], ["Se", "8m", 0, 0.1158, 0.7975]], "relaxed_in": "r²SCAN+rVV10", "starting_structure": "a calculated one from the Alexandria database"}, "ground_state": {"method": "r²SCAN+rVV10", "program": "our DFT code", "energy_above_hull_meV_per_atom": 0, "magnetic_order": "none"}, "notes_on_the_results": {"notes": ["The highest energy at which Rb 4p holds most of the states is −10.81 eV, and the next band begins 5.80 eV above that.", "The rest of the states lies in shells that aren't named, such as most elements' outer s, or in no orbital, as between the atoms. At the conduction-band bottom it is so large that the named shells are a poor description. Most metals' empty p shells aren't projected on, so their neighbours' counts and shares take in part of that weight."]}, "run_times": {"this_property": ["Our DFT code, r²SCAN+rVV10 single point with density of states (10 atoms, 100 k-points, 900-point k-mesh for the density of states): 36 s on 16 vCPUs (Intel Xeon)."]}}